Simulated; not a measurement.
{"formula": "Fe3Co5", "space_group": "Amm2", "property": "plasma frequency and Fermi velocity", "method": {"name": "r²SCAN", "program": "The DFT code and BoltzTraP2 26.3.1", "known_error": "In our tests on 28 metals, its plasma frequencies missed the measured ones by 13% in the median and were mostly too high, most of all in the magnets Fe and FeSn, at 1.7 and 2.6 times the measured."}, "notes": ["BoltzTraP2 interpolated the bands from 2397 irreducible k-points. The sums over the Fermi surface are at 300 K, without spin–orbit coupling. The plasma frequency is Drude's, unscreened. All electrons are taken to have one mean free path λ, which isn't calculated. Correlations that make electrons heavier are left out.", "These are the figures of the magnetic order that is given, and can change much with that order.", "The remaining notes are on the crystal's structure and ground state.", "r²SCAN puts the magnetic metals Cr, Fe and Co too low in energy beside many of their compounds, so one that has been made can seem unstable, most of all where that element is among its competing phases.", "r²SCAN can give a metal moments that are too large, or that the real one lacks, and can choose the wrong order."], "caution": "The crystal's structure or ground state is in some doubt; see the notes after the results.", "structure": {"cell": {"a": 2.809, "b": 11.294, "c": 5.693}, "sites": [["Fe", "2a", 0, 0, 0], ["Fe", "4e", 0.5, 0.1253, 0.2621], ["Co", "2a", 0, 0, 0.508], ["Co", "4d", 0, 0.2512, 0.5077], ["Co", "4e", 0.5, 0.126, 0.7585]], "relaxed_in": "r²SCAN", "starting_structure": "a calculated one from the Alexandria database"}, "values": {"plasma_frequency_eV": 6.83, "rms_fermi_velocity_1e5_m_per_s": 5.58, "resistivity_times_mean_free_path_1e-16_ohm_m2": 7.99, "lowest_plasma_frequency_eV": 6.7, "highest_plasma_frequency_eV": 6.93, "resistivity_times_mean_free_path_along_best_axis_1e-16_ohm_m2": 7.57, "resistivity_times_mean_free_path_along_worst_axis_1e-16_ohm_m2": 8.48, "spin_polarisation_of_current_percent": 69}, "ground_state": {"method": "r²SCAN", "program": "dft", "energy_above_hull_meV_per_atom": 56, "magnetic_order": "ferromagnetic"}, "notes_on_the_results": {"notes": ["The plasma frequency is 6.93 eV along b, 6.85 along c and 6.70 along a, with a root mean square of 6.83.", "The resistivity times λ is 7.57 × 10⁻¹⁶ Ω m² along a, 7.96 along b and 8.48 along c, with a harmonic mean of 7.99.", "The mean plasma frequency is 6.29 eV for the majority spin and 2.67 eV for the minority spin, which add in squares. In these sums the two spins have 0.13 and 0.51 states per eV and atom, with root-mean-square velocities of 11.3 and 2.45 × 10⁵ m/s. With one relaxation time, the current's spin polarisation is 69%, in favour of the majority spin.", "The remaining notes are on the crystal's structure and ground state.", "Another structure of this formula, one from Alexandria in space group Cmmm, lies 42 meV per atom below the crystal."]}, "run_times": {"this_property": ["r²SCAN single point with band energies, 14 runs (8 atoms, 936 k-points, spin-polarised): from 18 s (bands at 138 k-points) to 1.8 min (bands at 320 k-points) on 16 vCPUs, summing to 8.3 min.", "BoltzTraP2, band interpolation and Boltzmann transport, 4 runs (8 atoms): from 20 s (14 bands, 138 irreducible k-points) to 56 s (15 bands, 2,397 irreducible k-points) on 4 vCPUs (AMD EPYC), summing to 2.2 min.", "Together these used 2.4 vCPU-hours."]}}